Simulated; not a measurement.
{"formula": "CaSi23", "space_group": "Pm-3n", "property": "relaxed structure and formation energy", "method": {"name": "r²SCAN", "program": "dft", "known_error": "On alloys and other crystals with few anions or none in our tests, it missed measured formation enthalpies by 0.05 eV per atom and volumes by 1.5% on average. Its competing phases and elements may have used any of our builds. Put on one zero, their energies agreed within 0.13 meV per atom in nine of ten, but about one magnetic run in fifty ended in another state."}, "notes": ["A learned potential took the relaxation's first steps, and DFT finished it. No distortion of lower symmetry was looked for, except any that an order of spins or orbitals brings, so the crystal may be unstable against one.", "The hull is built from a list of measured and predicted phases of these elements, in the same method. Most of those were relaxed by a learned potential and then loosely by DFT, which in a few left the potential's cell as it was.", "The states at the Fermi level are averaged over about 0.1 eV.", "A label such as Si1 counts that element's sites, in the structure's order.", "The formation energy is relative to fcc Ca and diamond Si.", "Our list of phases has no other structure of this formula, so none was compared."], "structure": {"cell": {"a": 10.188}, "sites": [["Ca", "2a", 0, 0, 0], ["Si", "6c", 0.25, 0, 0.5], ["Si", "16i", 0.1836, 0.1836, 0.1836], ["Si", "24k", 0, 0.3087, 0.1165]], "relaxed_in": "r²SCAN", "before_relaxation": {"source": "a calculated one from the Alexandria database", "space_group": "Pm-3n", "cell": {"a": 10.231}, "sites": [["Ca", "2a", 0, 0, 0], ["Si", "6c", 0.25, 0, 0.5], ["Si", "16i", 0.1834, 0.1834, 0.1834], ["Si", "24k", 0, 0.3084, 0.1166]]}}, "values": {"formation_energy_eV_per_atom": 0.061, "energy_above_hull_meV_per_atom": 115, "cohesive_energy_eV_per_atom": 4.5, "band_gap_eV": 0.0, "states_at_fermi_level_per_eV_per_atom": 0.24, "unenhanced_sommerfeld_coefficient_mJ_per_K2_per_mol_of_atoms": 0.57, "density_g_per_cm3": 2.15, "volume_Å3_per_atom": 22.03, "magnetic_order": "none", "dimensions_of_bonding": 3, "is_polar": false, "nearest_neighbours_Å": {"Si–Si": 2.34, "Ca–Si": 3.24}, "neighbours": {"Ca": "20 Si (8 at 3.24 and 12 at 3.36 Å)", "Si1": "4 Si at 2.38 Å [tetrahedron]", "Si2": "4 Si (1 at 2.34 and 3 at 2.36 Å) and 1 Ca at 3.24 Å", "Si3": "4 Si (2 at 2.36, 1 at 2.37 and 1 at 2.38 Å) and 1 Ca at 3.36 Å"}, "lowest_mixture_of_other_formulas": [{"formula": "Si", "share_of_atoms": 0.875}, {"formula": "CaSi2", "space_group": "R-3m", "share_of_atoms": 0.125, "formation_energy_eV_per_atom": -0.431, "structure_is_from": "the Materials Project"}], "energy_above_that_mixture_meV_per_atom": 115}, "notes_on_the_results": {"notes": ["No moments survive from a start with parallel spins.", "Its Fermi level lies about 0.3 eV above a gap of about 1.3 eV, with 4 electrons between them for every 48 atoms."]}, "run_times": {"relaxation_and_ground_state": ["The learned potential PET-MAD, first guess at the structure, which DFT may not use (48 atoms): 17 s on 4 vCPUs (AMD EPYC).", "r²SCAN single point, 4 runs (48 atoms): from 7 s (32 k-points, light settings) to 13 s (32 k-points, spin-polarised, light settings) on 16 vCPUs (Intel Xeon), summing to 39 s.", "r²SCAN relaxation (48 atoms, 54 k-points, 4 steps): 20 s on 16 vCPUs (Intel Xeon).", "r²SCAN single point with band energies (48 atoms, 54 k-points, bands at 19 k-points): 27 s on 16 vCPUs (Intel Xeon).", "Together these used 24 vCPU-minutes."]}}